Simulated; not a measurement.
{"material": "amorphous Si₅₉La₂₁Al₂₀ oxynitride with 58% N", "family": "silicate glasses and oxynitrides", "design": {"base": "Si", "second": "La", "second_percent": 21, "third": "Al", "third_percent": 20, "fourth": null, "fourth_percent": 0, "nitrogen": 58}, "nominal_atomic_percent": {"Al": 8.36, "La": 8.78, "N": 33.75, "O": 24.44, "Si": 24.67}, "method": "One cell of this glass, which learned potentials quenched from the melt and DFT then relaxed. One cell's values scatter about the glass's. Springs kept the hot anions from pairing. So fast a quench leaves more disorder than a real glass has, and the composition may really crystallise or unmix. VASP then calculated the cells in r²SCAN+rVV10 at one k-point, without spin. A cell counts as relaxed if no force is over 0.15 eV/Å. A learned potential proposes how the ions follow a strain or a field, and directions in which it slides are pinned. That can leave one cell's modulus a fifth too high. The moduli are Voigt's averages, an upper bound. Neighbours are counted within 1.32 times the cation's usual distance to its three nearest anions, and their means are over the cations. The mean bond length averages each kind of bond's median. The formation energy is from the elements' crystals and molecules, whose runs had their own cutoff and k-meshes, with no correction. The electrons' responses are plain r²SCAN's. The spectrum is of independent electrons on a finer mesh, with the empty bands raised by HSE06's shift. Tauc's line is fitted where α is 30,000 to 200,000 per cm, and no gap is given where it ends well below the cells' lowest transitions. The index is at 633 nm, from ε∞ in a finite field, with that spectrum's dispersion.", "check_against_measurements": {"summary": "Against measurements on dense films and bulk glasses of oxides and oxynitrides, this method's mean error, and its root-mean-square error in a change, were: density 1% low and 5% (45 cases); Young's modulus 18% low and 21% (29 cases); index 1% high and 3% (34 cases); dielectric constant κ 3% low and 37% (76 cases); Tauc gap 13% low and 23% (31 cases, and 1 with no value). Over amorphous materials of all sorts, they were 1% high and 2% for 50 bond lengths, and 1% high and 13% for 53 coordination numbers. No formation energy or thermal conductivity was compared.", "properties": {"density": {"bar": "met", "least_change_taken_as_resolved": "12%"}, "Young's modulus": {"bar": "missed, with an error in a change of 21% (23% among films), against a bar of 11% and 64% for predicting no change", "least_change_taken_as_resolved": "26%"}, "refractive index": {"bar": "missed, with an error in a change of 4.1% among films, against a bar of 3.5% and 19% for predicting no change", "least_change_taken_as_resolved": "7%"}, "dielectric constant κ": {"bar": "missed, with an error in a change of 37% (45% among films), against a bar of 15% and 90% for predicting no change", "least_change_taken_as_resolved": "45%"}, "Tauc gap": {"bar": "missed, with an error in a change of 23%, against a bar of 9% and 39% for predicting no change", "least_change_taken_as_resolved": "26%"}, "mean bond length": {"bar": "missed, with an error in a change of 2.7% among films, against a bar of 2% and 22% for predicting no change", "least_change_taken_as_resolved": "4%"}, "mean coordination number": {"bar": "missed, with an error in a change of 13% (15% among films), against a bar of 10% and 69% for predicting no change", "least_change_taken_as_resolved": "17%"}}}, "atoms_in_the_cell": {"Al": 8, "La": 9, "N": 33, "O": 24, "Si": 24}, "density_g_per_cm3": 3.908, "youngs_modulus_gpa": 138.775, "mean_coordination": 4.683, "mean_bond_length_angstrom": 2.032, "formation_energy_ev_per_atom": -2.087, "bulk_modulus_gpa": 113.095, "shear_modulus_gpa": 53.561, "failures": [], "structure_from_the_learned_potential": {"cubic_cell_side_angstrom": 10.831, "positions_angstrom": {"Al": [[5.073, 6.045, 1.196], [3.758, 2.534, 9.563], [7.491, 3.894, 0.587], [5.049, 7.459, 3.78], [2.773, 0.343, 8.47], [2.262, 7.408, 5.038], [0.459, 5.71, 9.25], [7.357, 8.315, 2.026]], "La": [[10.355, 9.411, 2.974], [7.2, 5.126, 3.821], [10.816, 1.15, 6.36], [2.205, 4.97, 2.78], [7.534, 9.63, 5.785], [0.497, 8.599, 7.73], [4.594, 1.959, 4.919], [5.592, 9.243, 9.972], [7.828, 6.89, 7.58]], "N": [[8.0, 3.081, 9.885], [10.176, 1.402, 9.275], [9.603, 10.155, 7.475], [1.371, 4.926, 7.717], [5.981, 7.381, 5.384], [10.063, 7.147, 9.198], [0.125, 3.458, 5.668], [2.382, 2.438, 2.935], [10.589, 1.225, 3.492], [7.749, 9.435, 3.448], [2.185, 6.489, 9.437], [4.514, 0.938, 8.798], [8.966, 7.884, 1.097], [3.176, 10.821, 1.587], [8.934, 3.366, 7.562], [2.044, 0.02, 6.84], [8.746, 4.962, 1.379], [5.798, 4.545, 0.156], [1.153, 1.63, 0.846], [3.333, 8.474, 6.178], [10.61, 4.122, 10.065], [3.966, 2.514, 0.554], [5.455, 0.512, 3.246], [6.636, 5.078, 8.384], [3.575, 6.35, 4.252], [0.866, 6.169, 5.241], [8.859, 5.439, 5.691], [4.909, 6.74, 10.094], [3.396, 8.762, 10.702], [6.182, 6.914, 2.36], [4.008, 6.067, 7.03], [1.62, 10.485, 9.817], [9.585, 6.851, 3.439]], "O": [[3.229, 10.826, 4.413], [5.313, 4.268, 5.15], [9.645, 7.915, 5.954], [6.593, 3.068, 1.933], [3.264, 6.343, 1.173], [8.765, 0.64, 5.198], [4.547, 4.513, 2.405], [0.199, 5.934, 1.21], [6.677, 9.86, 1.221], [7.341, 0.303, 8.697], [9.307, 9.798, 10.138], [5.703, 8.406, 7.729], [5.803, 0.436, 6.407], [2.757, 4.157, 5.523], [0.054, 3.596, 2.131], [4.195, 8.811, 3.132], [7.564, 7.967, 9.643], [3.959, 4.299, 8.991], [2.08, 2.016, 9.107], [1.001, 9.187, 1.369], [1.358, 9.008, 4.791], [8.041, 1.131, 2.631], [8.547, 3.059, 4.582], [6.282, 2.578, 7.683]], "Si": [[0.897, 1.19, 10.065], [9.532, 6.479, 1.83], [9.352, 3.856, 5.915], [9.072, 8.132, 10.232], [4.057, 5.247, 5.491], [8.975, 1.565, 3.886], [9.572, 3.024, 9.225], [9.054, 10.825, 8.888], [5.989, 0.997, 7.921], [7.376, 3.576, 8.356], [0.73, 2.124, 2.481], [5.13, 3.459, 1.313], [10.314, 4.458, 0.864], [2.815, 1.649, 1.471], [5.397, 5.246, 9.489], [4.062, 10.379, 2.981], [2.88, 5.499, 8.229], [9.984, 6.579, 5.049], [1.217, 4.647, 6.067], [6.934, 10.728, 2.642], [4.785, 7.655, 6.607], [2.586, 9.873, 5.591], [2.23, 9.772, 0.491], [3.282, 7.133, 10.541]]}}, "structure_relaxed_by_dft": {"cubic_cell_side_angstrom": 10.826, "positions_angstrom": {"Al": [[5.074, 6.036, 1.192], [3.767, 2.524, 9.556], [7.494, 3.896, 0.597], [5.053, 7.454, 3.775], [2.766, 0.338, 8.471], [2.253, 7.411, 5.029], [0.459, 5.71, 9.249], [7.347, 8.307, 2.032]], "La": [[10.324, 9.427, 2.96], [7.187, 5.124, 3.818], [10.813, 1.141, 6.334], [2.207, 4.972, 2.777], [7.529, 9.627, 5.8], [0.492, 8.602, 7.749], [4.561, 1.98, 4.908], [5.588, 9.25, 9.974], [7.813, 6.871, 7.569]], "N": [[8.004, 3.084, 9.89], [10.167, 1.402, 9.279], [9.61, 10.17, 7.461], [1.363, 4.938, 7.708], [5.975, 7.353, 5.387], [10.057, 7.149, 9.201], [0.124, 3.459, 5.659], [2.396, 2.436, 2.935], [10.593, 1.222, 3.497], [7.716, 9.43, 3.455], [2.183, 6.462, 9.456], [4.51, 0.921, 8.801], [8.953, 7.885, 1.097], [3.187, 10.806, 1.57], [8.928, 3.369, 7.561], [2.049, 0.036, 6.832], [8.748, 4.971, 1.38], [5.8, 4.538, 0.159], [1.158, 1.621, 0.851], [3.322, 8.471, 6.178], [10.615, 4.121, 10.066], [3.97, 2.517, 0.551], [5.444, 0.528, 3.222], [6.635, 5.072, 8.381], [3.577, 6.346, 4.259], [0.864, 6.17, 5.222], [8.849, 5.431, 5.67], [4.906, 6.735, 10.091], [3.39, 8.759, 10.68], [6.186, 6.899, 2.361], [4.009, 6.07, 7.039], [1.611, 10.476, 9.809], [9.58, 6.887, 3.442]], "O": [[3.234, 10.808, 4.398], [5.315, 4.261, 5.16], [9.633, 7.906, 5.971], [6.608, 3.08, 1.953], [3.269, 6.341, 1.183], [8.757, 0.619, 5.17], [4.55, 4.503, 2.417], [0.211, 5.939, 1.224], [6.68, 9.861, 1.211], [7.338, 0.3, 8.688], [9.313, 9.794, 10.125], [5.694, 8.424, 7.721], [5.803, 0.431, 6.398], [2.758, 4.153, 5.527], [0.064, 3.595, 2.137], [4.209, 8.801, 3.115], [7.553, 7.97, 9.63], [3.958, 4.289, 8.988], [2.082, 2.016, 9.109], [1.002, 9.168, 1.375], [1.344, 9.018, 4.787], [8.059, 1.113, 2.605], [8.537, 3.044, 4.577], [6.268, 2.573, 7.696]], "Si": [[0.894, 1.189, 10.064], [9.532, 6.489, 1.84], [9.343, 3.85, 5.91], [9.062, 8.13, 10.225], [4.058, 5.248, 5.499], [8.975, 1.564, 3.872], [9.573, 3.027, 9.222], [9.055, 0.005, 8.883], [5.977, 0.989, 7.916], [7.37, 3.569, 8.361], [0.743, 2.119, 2.483], [5.137, 3.452, 1.324], [10.314, 4.462, 0.868], [2.828, 1.641, 1.467], [5.398, 5.245, 9.486], [4.068, 10.371, 2.965], [2.876, 5.495, 8.231], [9.974, 6.582, 5.046], [1.21, 4.65, 6.059], [6.921, 10.726, 2.638], [4.779, 7.656, 6.606], [2.584, 9.874, 5.588], [2.224, 9.761, 0.486], [3.284, 7.129, 10.54]]}}, "run_times": ["melt and quench on the learned potential PET-MAD-S 1.6 (with VASP's single points, to correct its pressure), 6 runs (98 to 103 atoms): 7,233 to 7,783 s each on 4 vCPUs (AMD EPYC).", "r²SCAN+rVV10 relaxation in VASP, 6 runs (98 to 103 atoms): 190 to 671 s each on 16 vCPUs (AMD EPYC, Intel Xeon).", "r²SCAN response to a field in VASP, 4 runs (98 to 103 atoms): 1,289 to 1,540 s each on 16 vCPUs (AMD EPYC, Intel Xeon).", "r²SCAN+rVV10 force constants in VASP, 4 runs (98 to 103 atoms): 494 to 725 s each on 16 vCPUs (AMD EPYC, Intel Xeon).", "r²SCAN+rVV10 elastic constants in VASP, 6 runs (98 to 103 atoms): 824 to 974 s each on 16 vCPUs (AMD EPYC, Intel Xeon).", "HSE06 levels in VASP, 4 runs (98 to 103 atoms): 134 to 246 s each on 16 vCPUs (AMD EPYC, Intel Xeon).", "r²SCAN optical spectrum in VASP, 4 runs (98 to 103 atoms): 504 to 797 s each on 16 vCPUs (AMD EPYC, Intel Xeon).", "r²SCAN response to a field in VASP (again, by damped steps, as the Born charges had missed their sum rule) (98 atoms): 1,672 s on 16 vCPUs (Intel Xeon)."]}